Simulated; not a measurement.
{"formula": "Cu2CdSiTe2S2", "space_group": "Fmm2", "property": "point defect", "of": {"defect": "F on Te's site"}, "method": {"name": "r²SCAN supercell at one k-point, searched from several starting structures in PBEsol, corrected for its size, and set against HSE06's band edges", "program": "VASP 6.6.1, with our DFT code for the band edges and the permittivity, and pydefect 0.10.1 for the correction"}, "notes": ["Charges from +1 to −1 were calculated, in a supercell of 48 atoms whose images lie 10.7 Å apart. There, at one mean-value k-point, away from Γ, VASP relaxed 13 defect structures with PBEsol, and then, with r²SCAN, the best at each charge that the defect held. A relaxation stops, often at its first step in the second functional, once it is predicted to gain under 4 meV more in the first or 8 meV in the second, and that gain is counted. One that runs out of steps may have up to 50 meV left. The size correction (after Kumagai and Oba) uses a static permittivity of 10.9 to 12.3 by axis.", "Only the nearest neighbours are listed, so longer bonds may be left out.", "The remaining notes are on the crystal's structure and ground state.", "r²SCAN puts Cu's and Ag's filled d levels too high, so such a compound's gap is typically 0.6 to 1.1 eV too narrow, and can close."], "caution": "Some of these results are doubtful; see the notes after them.", "structure": {"cell": {"a": 8.194, "b": 8.265, "c": 11.006}, "sites": [["Cu", "8b", 0.25, 0.25, 0], ["Cd", "4a", 0, 0, 0.2079], ["Si", "4a", 0, 0, 0.7114], ["Te", "8c", 0, 0.231, 0.859], ["S", "8d", 0.2143, 0, 0.5947]], "relaxed_in": "r²SCAN", "starting_structure": "a calculated one from the Open Quantum Materials Database"}, "values": {"host_band_gap_eV": 1.17, "stable_charges": [1, -1], "transition_levels": [{"charges": "+1/-1", "above_valence_band_eV": 0.95, "below_conduction_band_eV": 0.22}], "formation_energy_with_fermi_level_at_valence_band_top_eV": {"+1": 0.68, "-1": 2.58}, "formation_energy_with_fermi_level_in_mid_gap_eV": 1.26, "growth_for_these_energies": {"favours_the_defect": "most", "chemical_potentials_from_elements_at_0_K_eV": {"F": -4.16, "Te": -0.18}, "in_equilibrium_with": ["the phases into which the crystal would decompose, in its place", "solid Cu₄Si from our own calculations", "solid SiS₂ from the Materials Project", "solid Cu₅Si₂S₇ (structure by analogy)", "solid Cu₃SiTe₄ from Alexandria", "solid SiF₄ from the Materials Project"]}}, "ground_state": {"method": "r²SCAN", "program": "our DFT code", "energy_above_hull_meV_per_atom": 77, "magnetic_order": "none"}, "notes_on_the_results": {"notes": ["Aligned by the mean electrostatic potential, HSE06's valence-band top lies 0.47 eV below r²SCAN's, and its conduction-band bottom 0.06 eV above r²SCAN's, whose gap is 0.64 eV with the supercell's settings. These values leave out spin–orbit coupling, which narrows the ground state's gap by 0.02 eV. Unless it is said below, a deep level stays put while those edges move, so its depth changes by that edge's shift.", "The level (+1/−1) takes more than one electron at once (negative U), and there the charge 0 lies 0.20 eV higher by a hydrogen-like estimate.", "At a charge of +1, it has 1 Si at 1.63 Å, where Te had 1 Si at 2.51 Å, 2 Cu at 2.57 Å and 1 Cd at 2.78 Å (of which 2 Cu are now 3.87 Å away and 1 Cd is now 3.05 Å away), and lies 1.1 Å off the site. At a charge of −1, it has 2 Cu at 2.13 Å and 1 Cd at 2.35 Å, where Te had 1 Si at 2.51 Å, 2 Cu at 2.57 Å and 1 Cd at 2.78 Å (of which 1 Cd is now 3.52 Å away and 1 Si is now 3.56 Å away), and lies 1.7 Å off the site, and one Cd atom has moved 1.0 Å towards the defect's site.", "These energies put the crystal 77 meV per atom above its competing phases of other formulas, so it is taken as level with them, which narrows the chemical potentials' range or fixes them.", "F₂ is taken as no richer than at 1000 K and 1 bar, and all else is at 0 K. No growth is in equilibrium with so unstable a crystal. Its own atoms' chemical potentials are on average 0.08 eV higher than those that are used, and one element's may be many times that, which would shift the formation energies, but not the levels."], "on_the_method": {"known_error": "Twenty donors' levels were 0.15 eV from measured ones on average, but the seven deeper than 0.1 eV were 0.4 off and the worst 1.4; formation energies were 0.5 eV off for Schottky and Frenkel pairs, nearly all in halides, and a like calculation of neutral oxygen vacancies was 0.8 eV off."}}, "run_times": {"this_property": ["Our DFT code, r²SCAN single point (8 atoms, 4×4×4 k-mesh): 12 s on 4 vCPUs (AMD EPYC).", "Our DFT code, HSE06 single point with band energies (8 atoms, 75 k-points, bands at 1 k-point): 56 s on 16 vCPUs (AMD EPYC).", "Our DFT code, r²SCAN single point with band energies (8 atoms, 5×5×5 k-mesh, bands at 4 k-points): 17 s on 4 vCPUs (AMD EPYC).", "Our DFT code, r²SCAN DFPT Γ-point phonons, permittivity and Born charges with their ground state (8 atoms, 200 k-points, further k-points of its own for the field's response): 84 s on 16 vCPUs (AMD EPYC).", "pydefect, finite-size charge corrections, 11 runs: 2 to 3 s each on 4 vCPUs (AMD EPYC), summing to 24 s.", "Its runs, timed or not, include those on the perfect crystal, and any on an element, but not those behind its hull of competing phases."]}}